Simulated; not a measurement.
{"formula": "Tl2AuInBr6", "space_group": "P1", "property": "effective masses", "method": {"name": "r²SCAN+rVV10 without spin–orbit coupling or phonons, as the bare bands' conductivity masses, averaged over each edge's carriers at 300 K", "program": "The DFT code and BoltzTraP2 26.3.1", "known_error": "In our tests against HSE06 with spin–orbit coupling, r²SCAN's mean masses were 8% off for the electrons of 12 semiconductors and 13% off for the holes of nine, which were mostly too light."}, "notes": ["A carrier's mass is the harmonic mean over directions.", "The distance to the next band is the least at one k-point, among the states within 0.1 eV of the edge.", "Spin–orbit coupling on its heavy atoms can change the masses markedly.", "Coordinates of k are in the reciprocal axes of the conventional cell.", "The remaining notes are on the crystal's structure and ground state.", "In our tests on compounds of Rh, Ir, Pd, Pt or Au with oxygen or a halogen, the gap in r²SCAN+rVV10 was typically 30 to 50% narrower than HSE06's, which may itself be too wide."], "values": {"electron_mass_mₑ": 0.54, "electron_masses_by_direction_mₑ": {"at 21° from [10−1]": 0.47, "at 4° from [111]": 0.5, "at 17° from [01−1]": 0.7}, "electron_density_of_states_mass_mₑ": 0.54, "effective_density_of_conduction_states_at_300_K_per_cm3": 9.9e+18, "conduction_bottom_at": "Γ", "distance_to_the_next_conduction_band_eV": 1.26, "hole_mass_mₑ": 1.6, "hole_masses_by_direction_mₑ": {"at 2° from c": 1.3, "at 14° from the normal to the bc plane": 1.5, "at 2° from the normal to the ac plane": 2.3}, "hole_density_of_states_mass_mₑ": 2.4, "effective_density_of_valence_states_at_300_K_per_cm3": 9.2e+19, "valence_top_at": "near k = (0.31, 0.2, 0.01)", "distance_to_the_next_valence_band_eV": 0.38}, "structure": {"cell": {"a": 7.535, "b": 7.428, "c": 7.564, "alpha": 59.45, "beta": 60.27, "gamma": 84.68}, "sites": [["Tl", "1a", 0, 0, 0], ["Tl", "1a", 0.3957, 0.481, 0.0914], ["Au", "1a", 0.2041, 0.728, 0.7704], ["In", "1a", 0.7211, 0.2336, 0.5382], ["Br", "1a", 0.0412, 0.0502, 0.4176], ["Br", "1a", 0.3966, 0.413, 0.5723], ["Br", "1a", 0.5458, 0.9666, 0.4709], ["Br", "1a", 0.5359, -0.0435, 0.998], ["Br", "1a", 0.8709, 0.4773, 0.0318], ["Br", "1a", 0.9387, 0.5314, 0.4817]], "relaxed_in": "r²SCAN+rVV10", "starting_structure": "a calculated one from the Alexandria database"}, "ground_state": {"method": "r²SCAN+rVV10", "program": "dft", "energy_above_hull_meV_per_atom": 36, "magnetic_order": "none"}, "run_times": {"this_property": ["r²SCAN+rVV10 single point with band energies, 5 runs (10 atoms, 3×3×3 k-mesh): from 6 s (bands at 106 k-points) to 26 s (bands at 288 k-points) on 16 vCPUs, summing to 63 s.", "r²SCAN+rVV10 single point with band energies (10 atoms, 3×3×3 k-mesh, bands at 1 k-point): 18 s on 4 vCPUs (Intel Xeon).", "BoltzTraP2, band interpolation and Boltzmann transport (10 atoms, 3 bands, 619 irreducible k-points): 7 s on 4 vCPUs (AMD EPYC).", "Together these used 18 vCPU-minutes."]}}